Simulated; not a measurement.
{"formula": "Y3Zn4Al2", "space_group": "C2/m", "property": "Bader charges", "method": {"name": "r²SCAN, with Bader's analysis of the density", "program": "our DFT code", "known_error": "In our tests on over 100 crystals, our DFT code's and VASP's mean charges of an element differed by 0.01 e in the median, and by about 0.3 e at most, in perchlorates, where our DFT code's match a calculation with all the electrons."}, "notes": ["Sites are numbered by element in the order of the structure's list, and are given only where an element's atoms differ by 0.05 e or more.", "A Bader charge is not an oxidation state: in a salt it's usually smaller, and in an alloy it also counts how the atoms share the space.", "Our own script averages the atoms' charges, and gives any maximum of the density on a bond between two like atoms of a non-metal or metalloid to those atoms.", "Electrons between the atoms, as in an electride, count as an atom's unless the density has a maximum there."], "structure": {"cell": {"a": 10.544, "b": 4.428, "c": 8.476, "beta": 111.82}, "sites": [["Y", "2a", 0, 0, 0], ["Y", "4i", 0.3383, 0, 0.3257], ["Zn", "4i", 0.0718, 0, 0.4066], ["Zn", "4i", 0.2833, 0, 0.9515], ["Al", "4i", 0.3795, 0, 0.7144]], "relaxed_in": "r²SCAN", "starting_structure": "a calculated one from the Alexandria database"}, "values": {"mean_charges_e": {"Y": 1.59, "Zn": -1.15, "Al": -0.09}, "charges_of_unlike_sites_e": {"Zn1": -1.23, "Zn2": -1.06}, "mean_basin_volumes_Å3": {"Y": 16.6, "Zn": 23.5, "Al": 19.9}}, "ground_state": {"method": "r²SCAN", "program": "our DFT code", "energy_above_hull_meV_per_atom": 5, "magnetic_order": "none"}, "run_times": {"this_property": ["Our DFT code, r²SCAN single point with Bader charges (9 atoms, 576 k-points): 16 s on 16 vCPUs (AMD EPYC)."]}}